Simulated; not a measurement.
{"formula": "Fr2KVF6", "space_group": "R-3m", "property": "refractive index and optical absorption", "method": {"name": "r²SCAN+U by independent particles, moved to HSE06's gap, without excitons, local fields, phonons or spin–orbit coupling", "program": "dft", "known_error": "We have no test on magnets, and in our tests on 54 other crystals with direct gaps over 1.2 eV, it missed the refractive index measured below the gap by 3% on average."}, "notes": ["In a magnet one shift for all transitions is crude, and those within an ion's own shell, which colour many such crystals, are missing.", "The onsets share the error of HSE06's gap. In our tests on 44 magnetic insulators of 3d metals, HSE06 missed the measured gap, mostly an edge of absorption, by 0.7 eV on average, and was usually too wide.", "Coordinates of k are in the reciprocal axes of the conventional cell.", "The remaining notes are on the crystal's structure and ground state.", "Nearly all the compounds of Fr from which the hull is built are copies of like elements' compounds, so a missing competing phase is likelier than usual.", "In our tests on five chlorides and bromides, the gap in r²SCAN with a U was up to 1.5 eV too narrow. We have tested no fluoride, whose gap may be several eV too narrow.", "r²SCAN+U can choose the wrong magnetic order, or give one to a crystal that really has none.", "With a U, an order of the d orbitals can distort a crystal far more than it really does."], "caution": "The crystal's structure or ground state is in some doubt; see the notes after the results.", "values": {"refractive_index_at_long_wavelengths": 1.54, "electronic_permittivity": 2.38, "refractive_index_at_589_nm": 1.55, "abbe_number": 81, "onset_of_direct_absorption_at_1_per_μm_eV": 7.18, "onset_above_band_gap_eV": 3.49, "onset_of_direct_absorption_at_10_per_μm_eV": 7.64, "direct_absorption_at_589_nm_per_μm": 0, "efficiency_of_an_ideal_solar_cell_0.5_μm_thick_by_direct_absorption_percent": 0.1}, "structure": {"cell": {"a": 6.457, "c": 15.888}, "sites": [["Fr", "6c", 0, 0, 0.2493], ["K", "3a", 0, 0, 0], ["V", "3b", 0, 0, 0.5], ["F", "18h", 0.1427, 0.8573, 0.5713]], "relaxed_in": "r²SCAN+U (U = 1 eV on V)", "starting_structure": "a guess, made by putting other elements into another crystal's structure, with its cell estimated from like compounds, by learned potentials and a fit to DFT's volumes"}, "ground_state": {"method": "r²SCAN+U", "program": "dft", "energy_above_hull_meV_per_atom": 0, "magnetic_order": "ferromagnetic", "kind_of_order_is_decided_in_this_method": false}, "notes_on_the_results": {"notes": ["Every transition is moved up by 1.81 eV, which makes the least direct gap 3.71 eV, as in HSE06. That is also its band gap, to within 0.02 eV.", "The transition across r²SCAN+U's least direct gap, at the zone-boundary point k = (0, 0.5, 1), is forbidden or nearly so: its Kane energy 2|p|²/m is under 0.01 eV. No transition at that point up to 3.0 eV higher has a mean Kane energy of 1 eV.", "Direct absorption that is under 1 per μm, but can still matter in a thick piece, begins at the least direct gap of 3.71 eV.", "The polarisations' onsets lie close together: their spread, from where one reaches 1 per μm to where all do, is 0.01 eV.", "Up to 11 eV, the mean ε₂, smoothed by 0.1 eV, has peaks of 0.70 at 7.7 eV, 0.60 at 8.9 eV, 1.6 at 10.2 eV and 3.2 at 10.8 eV.", "The remaining notes are on the crystal's structure and ground state.", "The crystal's structure is within 0.1 Å of space group Fm-3m.", "The crystal's relaxation began in space group Fm-3m with 10 atoms in the primitive cell, and didn't keep that symmetry.", "The magnetic order is undecided, since the lowest states are too close to rank with confidence."]}, "run_times": {"this_property": ["HSE06 single point with band energies (10 atoms, 50 k-points, bands at 2 k-points, spin-polarised): 18 s on 16 vCPUs (AMD EPYC).", "r²SCAN+U single point with independent-particle optics, 2 runs (10 atoms, 6×6×6 k-mesh, spin-polarised): 30 s (1 k-point for the optics, 22 empty bands) and 7.9 min (43 empty bands, k·p interpolation between the k-points) on 4 vCPUs (AMD EPYC).", "Together these used 38 vCPU-minutes."]}}